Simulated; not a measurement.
{"formula": "Ta8B11", "space_group": "Imm2", "property": "optical response and colour of a metal", "method": {"name": "r²SCAN", "program": "dft", "known_error": "In our tests on 21 metals, its reflectance near 633 nm missed the measured one by 4 percentage points in the median, but by 19 to 28 in copper, TiN and AuAl₂, and in an earlier test by 38 in VN."}, "notes": ["The spectrum is that of independent particles, without local fields or spin–orbit coupling. The free electrons' damping isn't calculated, but taken as 0.1 eV. The transitions between bands are smeared by 0.1 eV, and their lifetimes, which would smooth peaks and dips, are left out.", "A reflectance is a flat surface's at normal incidence, and the colour is that of its mirror reflection in daylight. They and ε are means over polarisations. The film is free-standing and has that mean ε, and the sunlight is AM1.5G. The sphere is far smaller than the wavelength, and a value for a range is a mean over photon energy.", "The lowest plasmon is taken as the first energy at which ε₁ rises through zero with an ε₂ under 2, or under 5 if that zero is sharp. The strongest peak of energy loss can lie far higher. Over 8 eV ε₁ often grazes zero, so the plasmon can be many eV wide, and another zero could have counted. Its energy hasn't been tested against measurement."], "structure": {"cell": {"a": 3.257, "b": 6.245, "c": 19.359}, "sites": [["Ta", "2a", 0, 0, 0], ["Ta", "2a", 0, 0, 0.2704], ["Ta", "2b", 0, 0.5, 0.0003], ["Ta", "2b", 0, 0.5, 0.2729], ["Ta", "4d", 0, 0.2456, 0.1355], ["Ta", "4d", 0, 0.2489, 0.4064], ["B", "2a", 0, 0, 0.5898], ["B", "2a", 0, 0, 0.6816], ["B", "2a", 0, 0, 0.8692], ["B", "2b", 0, 0.5, 0.5884], ["B", "2b", 0, 0.5, 0.8666], ["B", "4d", 0, 0.25, 0.7264], ["B", "4d", 0, 0.2497, 0.8178], ["B", "4d", 0, 0.2521, 0.5392]], "relaxed_in": "r²SCAN", "starting_structure": "a calculated one from the Open Quantum Materials Database"}, "values": {"unscreened_plasma_energy_of_free_electrons_eV": 4.17, "least_unscreened_plasma_energy_over_polarisations_eV": 3.83, "polarisation_of_plasmon_and_onset": "along b", "lowest_plasmon_eV": 22.26, "interband_onset_eV": null, "reflectance_percent": {"450 nm": 50, "550 nm": 52, "633 nm": 53, "650 nm": 53}, "permittivity_at_633_nm": {"ε1": 3.4, "ε2": 22}, "interband_ε2": {"0.5 eV": 67, "0.75 eV": 47, "1 eV": 35, "1.25 eV": 27, "1.5 eV": 24, "2 eV": 21, "3 eV": 17, "5 eV": 11}, "colour_CIELAB": {"L*": 77, "a*": 0, "b*": 2, "C*": 2}, "sunlight_absorbed_by_an_opaque_piece_percent": 43, "daylight_through_a_10_nm_film_percent": 21, "width_of_hyperbolic_range_eV": 0.0, "absorption_of_a_small_sphere_in_water_um2_per_um3": {"400 to 700 nm": 12, "700 to 1350 nm": 5.2}, "mean_interband_ε2_from_800_to_2500_nm": 37}, "ground_state": {"method": "r²SCAN", "program": "dft", "energy_above_hull_meV_per_atom": 18, "magnetic_order": "none"}, "notes_on_the_results": {"notes": ["The DFT code found the electrons' ground state again for the spectrum, with its own PAW datasets, at the structure that an earlier build had relaxed. The spectrum's ε₁ includes, at each photon energy, the part from the empty bands above those that are summed, and from the atoms' cores where their datasets allow that.", "The free electrons' plasma energy is 4.17 eV (4.1 along a, 4.5 along b and 3.8 along c). The plasmon is given for light polarised along b, where the crystal conducts best. That polarisation's ε₁ first rises through zero at 1.48 eV, but with an ε₂ of 22 that is too damped to count as a plasmon. The lowest zero that is sharp, or has little loss, is the plasmon at 22.26 eV.", "For light polarised along b, the ε₂ of the transitions between bands is already over 1 at 0.3 eV, the lowest energy that is looked at, so no onset is given. A clear window, in which it stays under 1 just above the plasmon, is looked for only where the plasmon lies under 5 eV.", "At 633 nm, depending on the polarisation, it reflects 52% along a, 51% along b and 55% along c, a contrast of 4 points.", "The absorption of a small sphere of it in water has no strong, clear peak between 0.5 and 5 eV, but rises to 39 μm² per μm³ by 5 eV. The sphere's plasmon needs ε₁ near −3.5 and a small ε₂.", "From 5.76 eV to 8 eV, the highest that is looked at, ε₁ is negative for one polarisation and positive for another, and that is the widest of several such stretches. But to count as hyperbolic it has to be larger in size than ε₂ in both, and no such range is 0.05 eV wide. Within that stretch it comes nearest at 6.64 eV, where ε is −1.5 + 10i along a, 1.4 + 9.8i along b and 0.96 + 8.8i along c."]}, "run_times": {"this_property": ["r²SCAN single point with independent-particle optics (19 atoms, 400 k-points, 107 empty bands, k·p interpolation between the k-points): 1.8 min on 16 vCPUs (Intel Xeon)."]}}